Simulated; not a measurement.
{"reaction": "[Ru(C₂H₃N₃)(H₂O)₅]³⁺ + e⁻ ⇌ [Ru(C₂H₃N₃)(H₂O)₅]²⁺", "what": "Reduction of Ru(III) with 1 × 1,2,4-triazole, at a net charge of +3, to Ru(II), with no proton", "ligand": {"name": "1,2,4-triazole", "as_a_neutral_molecule": "C₂H₃N₃", "SMILES_without_its_movable_protons,_and_with_its_donors_numbered": "c1[n:3]c[n-:1][n:2]1"}, "about": "An equilibrium in water at 25 °C and infinite dilution, of the sort that decides what wet etches, cleans and polishes dissolve and keep in solution. A complex here has one central atom, and is given in its lowest form found, with whatever number of bound waters that has. Ions and ligands are crossed to fill series, so many of these species would really precipitate, polymerise or react further, or form too slowly to be seen, and none of that is considered.", "series": ["Reduction of M(III) with 1 × 1,2,4-triazole, at a net charge of +3, to M(II), with no proton", "Reduction of Ru(III) with 1 × L, at a net charge of +3, to Ru(II), with no proton", "Reduction of Ru(III) with n × 1,2,4-triazole, at a net charge of +3, to Ru(II), with no proton", "Reduction of Ru(III) with 1 × 1,2,4-triazole, at a net charge of q, to Ru(II), with no proton"], "method": {"solvent": "There are two models of the water, both inside a continuum. The fuller one gives each solute 12 explicit outer waters, beyond any that are bound to its centre. The other has no outer waters. The continuum has no hydrogen bonds, and hydrates small or highly charged ions too weakly, so without outer waters a reaction that neutralises charge is often too favourable by many powers of ten.", "structures": "The learned potential OrbMol-v2, with a cheap continuum and corrections from DFT, searched the number of bound waters, the donors, the protons' places, the shape and the conformation. The lowest forms were then relaxed in B3LYP-D4 by PySCF, in C-PCM water with SMD's radii, with def2-SVP on H to F, def2-TZVP on heavier atoms (less the main groups' f functions), and diffuse functions on N, chalcogens and halogens. They were ranked by their free energy in ωB97M-V, the main method, less 8 kJ/mol for each bound water, which is our estimate of its gain from outer waters. The lowest was given outer waters, as were any close second and any likely form with one or two more bound waters, which may last only among outer ones. The lowest of those was then taken, by that method and the potential's vibrations, or by DFT's own where those were in doubt. It's used in every method. The model with no outer waters uses the form from which that cluster was begun, which needn't be its own lowest. Except under its clusters, a species is described below as it is with no outer waters.", "outer_waters": "The learned potential searched about 250 arrangements of the outer waters on that form, and B3LYP-D4 relaxed the whole of the likeliest cluster in which the solute keeps its protons and ligands. Its vibrations are from one-sided differences of DFT's forces, less the potential's estimate of their anharmonic error. A solute X has the chemical potential of X(H₂O)₁₂, less that of (H₂O)₁₂ at a twelfth of the liquid's concentration. One minimum so stands for the liquid's many arrangements. Bound waters may come off as it relaxes, which leaves more than 12 outer ones, and those further ones are subtracted at water's own chemical potential. The solute's conformation isn't searched again among the waters, so it may keep an inner hydrogen bond that they would really open. A free ligand, or an ion with only water's ligands, usually has the mean of two or three independent searches. Any CCSD(T) value with outer waters is ωB97M-V's, plus what CCSD(T) changes in the reaction without them, in which each proton is for this counted as H₃O⁺ less H₂O. There is none if a species has another form among the waters.", "free_energies": "All methods share the terms for nuclear motion: a rigid rotor with B3LYP-D4's unscaled harmonic vibrations, from differences of its forces, with Grimme's free-rotor entropy for modes under about 100 cm⁻¹. Small imaginary wavenumbers, which waters' nearly free turns often give, count as real. The terms include the spin's multiplicity and the symmetry number, which for a complex and its clusters is that of its donors on the nearest ideal polyhedron, halved if it's chiral and its ligand isn't. A linear complex has the whole molecule's, if that is larger. Other forms, conformers and orbital degeneracy aren't counted. Solutes are at 1 mol/L, and water is the pure liquid.", "energies": "Final energies are single points by PySCF, in the def2-TZVPD basis with density fitting, in SMD's continuum of water at 25 °C, with SMD18's radii for Br and I and at least 2 Å for each metal. Elements past Kr have def2's scalar-relativistic core potentials, and there is no other relativity, no spin–orbit coupling and no counterpoise correction. The second continuum is C-PCM, with 1.2 times the van der Waals radii (1.32 Å for H, and at least 2.4 Å for metals) and no surface tensions. The values in a vacuum are on the same structures. There most ions with two or more negative charges don't bind their last electrons, which only the basis holds in. Open shells are unrestricted. Several fillings of the centre's open shell were tried where its levels lie close. ", "water": "With outer waters, a water molecule's chemical potential is the step from (H₂O)₁₂ to (H₂O)₁₃, by the means of about 16 searches of each. Without them, it's that of one molecule in the continuum, at 55.34 mol/L.", "protons": "With outer waters, the proton's chemical potential is calculated, as the step from (H₂O)₁₂ to H⁺(H₂O)₁₂. Without them it isn't calculated: its hydration free energy is −1112.5 kJ/mol, which Tissandier and colleagues derived from measurements (as given by Kelly, Cramer and Truhlar, J. Phys. Chem. B 111, 408).", "electrons": "The electron is at the standard hydrogen electrode, with H₂ gas at 1 bar calculated in the same method.", "properties": "Charges, spins and Wiberg's bond orders are of ωB97M-V's orbitals in SMD, in intrinsic atomic orbitals that are built on the free atoms' Hartree–Fock orbitals. The frontier levels are that calculation's too, where the lowest empty one is often a diffuse state, and the dipole is about the centre of mass.", "tests": "Of 464 species that were searched again with twice the starts, 13 came out over 14 kJ/mol lower with outer waters, which is 2.5 powers of ten in a constant, and 13 as much higher. The largest fall was 25 kJ/mol. Of 925 searches of outer waters on ions that had several, 1 ended over 25 kJ/mol above their middle one, or the lower of two. Such a stray is left out, but wouldn't be noticed in a complex with a ligand, which nearly always has only one. In 189 reactions with no outer waters, ωB97M-V/def2-QZVPPD was 2.9 kJ/mol from the main method on average (4.2% of their free energies' mean size). In 189 reactions with no outer waters, ωB97M-V by Psi4 was 0.9 kJ/mol from the main method on average (1.3% of their free energies' mean size).", "runs": "The runs below include those on rival forms, whose warnings needn't apply to the forms that are used."}, "results": [{"model": "with 12 outer waters", "equation": "[Ru(C₂H₃N₃)(H₂O)₅]³⁺ + e⁻ ⇌ [Ru(C₂H₃N₃)(H₂O)₅]²⁺", "known_error": "Against 76 potentials that were measured, or follow from measured constants, ωB97M-V's values with 12 outer waters were 0.20 V off on average (34% of their mean size), with a mean error of +0.12. The other methods' average misses were: PBE0-D3(BJ) 0.19, r²SCAN-D4 0.31, CCSD(T) 0.08 (on 12). Between like-charged cases that differ only in the ion or the ligand, the 104 changes were off by 35% of their measured mean size, and 96% of the 83 of 0.2 V or more had the right sign. Within one oxidation state, the 46 changes were off by 14% of their measured mean size, and 100% of the 35 of 0.2 V or more had the right sign. The check of ωB97M-V, whose marks were 0.3 V, 50% and 85%, was passed. For the 11 with this case's charges, the mean error was +0.10, with a standard deviation of 0.11. For the 5 with this ion, the mean error was +0.05, with a standard deviation of 0.07. Too few have this ligand to give an error for those.", "scatter": "Independent searches of one solute's outer waters scatter by about 6 kJ/mol, which here is a standard deviation of about 0.08 in the value.", "standard potential against the hydrogen electrode, in V": {"ωB97M-V": 0.37, "PBE0-D3(BJ)": 0.26, "r²SCAN-D4": -0.02}, "agreement": "The 3 methods differ in sign, and span 0.39, or 105% of ωB97M-V's value. They share the structures and the model of the water, whose errors aren't in that spread."}, {"model": "with no outer waters", "equation": "[Ru(C₂H₃N₃)(H₂O)₅]³⁺ + e⁻ ⇌ [Ru(C₂H₃N₃)(H₂O)₅]²⁺", "known_error": "Against 76 potentials that were measured, or follow from measured constants, ωB97M-V's values with no outer waters were 0.47 V off on average (83% of their mean size), with a mean error of +0.43. The other methods' average misses were: PBE0-D3(BJ) 0.36, r²SCAN-D4 0.27, LC-ωPBE-D3(BJ) 0.44, CCSD(T) 0.29 (on 12). Between like-charged cases that differ only in the ion or the ligand, the 104 changes were off by 29% of their measured mean size, and 99% of the 83 of 0.2 V or more had the right sign. Within one oxidation state, the 46 changes were off by 18% of their measured mean size, and 100% of the 35 of 0.2 V or more had the right sign. The check of ωB97M-V, whose marks were 0.3 V, 50% and 85%, was missed. For the 11 with this case's charges, the mean error was +0.71, with a standard deviation of 0.29. For the 5 with this ion, the mean error was +0.47, with a standard deviation of 0.24. Too few have this ligand to give an error for those.", "standard potential against the hydrogen electrode, in V": {"ωB97M-V": 1.03, "PBE0-D3(BJ)": 0.73, "r²SCAN-D4": 0.51, "LC-ωPBE-D3(BJ)": 0.71}, "agreement": "The 4 methods agree in sign, and span 0.52, or 50% of ωB97M-V's value. They share the structures and the model of the water, whose errors aren't in that spread.", "in_another_continuum": {"ωB97M-V in C-PCM": 1.56}}], "free_energy's_parts_kJ_per_mol, with H₂ as the reductant": {"ωB97M-V energy in a vacuum": 66.7, "ωB97M-V SMD solvation": 976.1, "the protons' cited hydration": -1112.5, "B3LYP-D4 nuclear motion, with spin and symmetry": -29.2, "total with no outer waters": -99.0, "ωB97M-V change to the model with outer waters": 63.7, "total with 12 outer waters": -35.2}, "species": [{"species": "[Ru(C₂H₃N₃)(H₂O)₅]³⁺", "spin": "doublet", "spins_tried": ["doublet"], "ωB97M-V_⟨S²⟩": 0.753, "coordination_number": 6, "shape": "octahedral", "opposite_each_other": ["H₂O and H₂O", "H₂O and H₂O", "H₂O and ring N (like atom 1) of C₂H₃N₃"], "bonds_to_the_centre": [{"donor": "ring N (like atom 1) of C₂H₃N₃", "B3LYP-D4_lengths_Å": [2.029], "ωB97M-V_bond_orders": [0.49]}, {"donor": "H₂O", "B3LYP-D4_lengths_Å": [2.033, 2.035, 2.037, 2.05, 2.119], "ωB97M-V_bond_orders": [0.41, 0.4, 0.42, 0.38, 0.29]}], "ωB97M-V_charges_e": {"Ru": 1.4, "C₂H₃N₃": 0.39, "H₂O, on average": 0.24}, "ωB97M-V_spin_on_the_centre": 0.93, "the_ligands'_movable_protons_are_on": {"ring N (like atom 3)": 1}, "most_positive_proton": {"on": "O", "ωB97M-V_charge_e": 0.458, "B3LYP-D4_bond_length_Å": 0.975}, "ωB97M-V_levels_eV": {"highest filled": -10.368, "lowest empty": -1.787}, "ωB97M-V_dipole_D": 4.36, "ωB97M-V_SMD_solvation_energy_kJ_per_mol": -1799.4, "B3LYP-D4_zero_point_energy_kJ_per_mol": 504.7, "symmetry_number": 4, "searched": {"relaxations by the learned potential": 704, "constitutions ranked by DFT": 29, "forms that DFT began to relax": 16}, "B3LYP-D4_harmonic_wavenumbers_cm⁻¹": "24i 56 81 124 166 170 174 181 187 192 214 234 256 274 296 308 315 384 400 413 434 455 476 506 533 535 562 630 697 700 719 765 808 833 866 890 913 928 981 1000 1094 1126 1170 1242 1358 1452 1543 1565 1583 1597 1599 1609 1626 3290 3297 3364 3566 3686 3690 3696 3716 3735 3765 3766 3772 3786", "B3LYP-D4_atoms_Å": "Ru 0.000 0.000 0.000; C 3.082 -1.974 1.783; N 2.257 -2.004 2.865; C 1.119 -1.376 2.507; N 1.256 -0.985 1.253; N 2.487 -1.358 0.792; H 4.082 -2.403 1.764; H 0.248 -1.226 3.141; O 1.572 -0.002 -1.295; O -1.288 1.011 -1.345; O -0.673 -1.756 -0.774; O -1.579 -0.010 1.308; O 0.657 1.776 0.746; H 2.455 -2.421 3.777; H 2.298 -0.556 -0.907; H 1.396 -0.305 -2.204; H -1.394 1.964 -1.177; H -1.042 0.932 -2.284; H -1.331 -1.703 -1.492; H -0.016 -2.430 -1.024; H -1.419 0.301 2.217; H -2.401 0.410 0.998; H 1.332 1.767 1.450; H -0.019 2.433 0.995", "its_clusters_with_outer_waters": [{"hydrogen_bonds_given_to_the_outer_waters": 10, "hydrogen_bonds_taken_from_them": 1, "ωB97M-V_charge_on_them_e": 0.84, "B3LYP-D4_bonds_to_the_centre_Å": {"ring N (like atom 1) of C₂H₃N₃": [2.009], "H₂O": [2.022, 2.031, 2.081, 2.097, 2.101]}, "ωB97M-V_chemical_potential_less_that_with_no_outer_waters_kJ_per_mol": -81.7}], "the_first_cluster's_B3LYP-D4_atoms_Å": "Ru 0.000 0.000 0.000; C 1.111 -3.416 1.887; N 0.574 -2.810 2.985; C 0.135 -1.610 2.574; N 0.400 -1.496 1.280; N 1.017 -2.634 0.840; H 1.552 -4.411 1.899; H -0.354 -0.863 3.194; O 1.300 -0.905 -1.380; O -0.371 1.467 -1.429; O -1.607 -1.026 -0.672; O -1.246 0.903 1.424; O 1.557 1.085 0.723; H 0.512 -3.202 3.957; H 1.354 -1.865 -1.220; H 1.016 -0.739 -2.317; H -1.207 2.018 -1.386; H -0.266 1.096 -2.349; H -2.447 -0.509 -0.638; H -1.562 -1.626 -1.491; H -0.886 1.801 1.666; H -2.159 1.014 1.060; H 2.305 1.319 0.086; H 1.234 1.925 1.157; O 3.416 1.921 -0.911; H 2.850 2.610 -1.332; H 3.630 1.297 -1.622; O -3.483 0.860 -0.079; H -4.417 0.839 0.178; H -3.328 1.721 -0.529; O 0.443 -3.907 5.506; H 0.795 -3.339 6.210; H -0.460 -4.120 5.791; O -0.565 4.802 -0.148; H -0.619 5.767 -0.073; H 0.188 4.612 -0.756; O -1.483 -1.260 -5.026; H -1.159 -1.763 -5.817; H -2.308 -0.829 -5.297; O 1.401 3.639 -1.726; H 0.805 2.858 -1.683; H 1.395 3.913 -2.656; O 0.743 4.045 4.340; H -0.030 4.423 4.788; H 1.400 4.760 4.344; O 0.198 3.076 1.841; H -0.062 3.808 1.234; H 0.383 3.469 2.729; O -2.430 3.119 -1.238; H -2.740 3.469 -2.088; H -1.896 3.842 -0.823; O 0.324 0.166 -3.628; H 0.943 0.616 -4.223; H -0.329 -0.308 -4.206; O -1.528 -2.651 -2.672; H -1.527 -2.190 -3.548; H -0.702 -3.159 -2.649; O -0.477 -2.683 -7.107; H -0.473 -2.213 -7.956; H -0.968 -3.502 -7.284"}, {"species": "[Ru(C₂H₃N₃)(H₂O)₅]²⁺", "spin": "singlet", "spins_tried": ["singlet"], "coordination_number": 6, "shape": "octahedral", "opposite_each_other": ["H₂O and H₂O", "H₂O and H₂O", "H₂O and ring N (like atom 1) of C₂H₃N₃"], "bonds_to_the_centre": [{"donor": "ring N (like atom 1) of C₂H₃N₃", "B3LYP-D4_lengths_Å": [2.018], "ωB97M-V_bond_orders": [0.47]}, {"donor": "H₂O", "B3LYP-D4_lengths_Å": [2.134, 2.135, 2.136, 2.143, 2.18], "ωB97M-V_bond_orders": [0.29, 0.29, 0.3, 0.28, 0.24]}], "ωB97M-V_charges_e": {"Ru": 0.9, "C₂H₃N₃": 0.3, "H₂O, on average": 0.16}, "the_ligands'_movable_protons_are_on": {"ring N (like atom 3)": 1}, "most_positive_proton": {"on": "O", "ωB97M-V_charge_e": 0.436, "B3LYP-D4_bond_length_Å": 0.972}, "ωB97M-V_levels_eV": {"highest filled": -8.166, "lowest empty": 0.428}, "ωB97M-V_dipole_D": 4.98, "ωB97M-V_SMD_solvation_energy_kJ_per_mol": -823.2, "B3LYP-D4_zero_point_energy_kJ_per_mol": 496.1, "symmetry_number": 4, "searched": {"relaxations by the learned potential": 528, "constitutions ranked by DFT": 30, "forms that DFT began to relax": 11}, "B3LYP-D4_harmonic_wavenumbers_cm⁻¹": "31 37 67 97 110 119 120 127 132 138 166 169 171 199 255 278 286 336 355 381 390 395 400 503 561 569 574 617 656 667 681 704 708 713 723 846 854 888 972 992 1069 1128 1134 1229 1341 1454 1543 1558 1588 1592 1595 1598 1599 3285 3300 3451 3585 3726 3730 3731 3743 3772 3796 3800 3801 3813", "B3LYP-D4_atoms_Å": "Ru 0.000 0.000 0.000; C -2.831 1.168 2.690; N -1.866 0.915 3.611; C -0.775 0.500 2.922; N -1.071 0.504 1.635; N -2.371 0.926 1.485; H -3.832 1.519 2.934; H 0.176 0.216 3.364; O -1.804 0.319 -1.099; O 1.107 -0.573 -1.789; O 1.764 -0.367 1.160; O 0.633 2.023 -0.244; O -0.544 -2.054 0.211; H -1.943 1.017 4.623; H -1.739 1.003 -1.786; H -2.423 0.674 -0.418; H 0.689 -0.301 -2.622; H 2.008 -0.212 -1.829; H 2.422 -0.919 0.705; H 2.238 0.448 1.396; H -0.051 2.682 -0.039; H 0.922 2.229 -1.149; H -0.582 -2.356 1.134; H -1.424 -2.249 -0.153", "its_clusters_with_outer_waters": [{"hydrogen_bonds_given_to_the_outer_waters": 11, "hydrogen_bonds_taken_from_them": 6, "ωB97M-V_charge_on_them_e": 0.42, "B3LYP-D4_bonds_to_the_centre_Å": {"ring N (like atom 1) of C₂H₃N₃": [2.027], "H₂O": [2.132, 2.147, 2.153, 2.165, 2.188]}, "ωB97M-V_chemical_potential_less_that_with_no_outer_waters_kJ_per_mol": -25.0}], "the_first_cluster's_B3LYP-D4_atoms_Å": "Ru 0.000 0.000 0.000; C -1.897 2.198 2.934; N -1.653 1.082 3.661; C -0.997 0.234 2.834; N -0.846 0.812 1.653; N -1.419 2.057 1.718; H -2.414 3.077 3.314; H -0.660 -0.761 3.107; O -1.721 0.569 -1.150; O 0.947 -0.962 -1.722; O 1.689 -0.581 1.202; O 0.979 1.845 -0.569; O -0.989 -1.849 0.381; H -1.915 0.907 4.656; H -1.781 0.165 -2.060; H -1.756 1.543 -1.261; H 0.314 -1.567 -2.170; H 1.286 -0.302 -2.376; H 2.168 -1.323 0.773; H 2.323 0.182 1.271; H 0.293 2.548 -0.681; H 1.375 1.722 -1.470; H -0.517 -2.506 0.967; H -1.909 -1.699 0.699; O 1.010 -4.789 -1.827; H 1.560 -4.215 -1.251; H 0.737 -5.526 -1.259; O 1.525 -1.950 3.648; H 1.640 -1.330 2.893; H 2.424 -2.168 3.935; O -1.978 -0.682 -3.506; H -1.618 -1.556 -3.231; H -1.375 -0.367 -4.197; O 2.442 -2.778 -0.381; H 2.055 -2.132 -1.021; H 3.379 -2.867 -0.612; O -0.965 -2.885 -2.202; H -0.333 -3.642 -2.158; H -1.110 -2.632 -1.262; O 1.950 1.171 -3.003; H 2.934 1.209 -3.122; H 1.563 1.574 -3.794; O -2.328 0.559 6.310; H -1.894 1.149 6.947; H -3.275 0.648 6.501; O -1.305 3.268 -0.700; H -1.451 3.015 0.256; H -1.577 4.191 -0.806; O 2.990 1.757 1.292; H 3.865 1.839 0.881; H 2.349 2.023 0.594; O 0.544 -3.623 1.646; H 1.259 -3.506 0.991; H 0.883 -3.166 2.450; O -3.473 -0.748 0.627; H -4.196 -1.203 0.169; H -3.051 -0.184 -0.057; O 4.650 1.265 -3.273; H 5.061 1.890 -2.655; H 5.078 0.415 -3.080"}], "run_times": ["a search by a learned potential (OrbMol-v2, with a cheap continuum), with single points by B3LYP-D4 in C-PCM water in PySCF, 4 runs (3 to 24 atoms): 18 to 552 s each on 8 vCPUs (AMD EPYC, Intel Xeon).", "relaxation of the likeliest forms by B3LYP-D4 in C-PCM water, in PySCF, 2 runs (24 atoms): 1,161 to 2,892 s each on 16 vCPUs (AMD EPYC).", "a search by a learned potential (OrbMol-v2, with a cheap continuum), with single points and forces by B3LYP-D4 in C-PCM water in PySCF, 4 runs (24 atoms): 443 to 1,017 s each on 8 vCPUs (AMD EPYC, Intel Xeon).", "relaxation of the likeliest forms by B3LYP-D4 in C-PCM water, in PySCF (3 atoms): 17 s on 4 vCPUs (AMD EPYC).", "vibrations by B3LYP-D4 in C-PCM water, in PySCF, 2 runs (2 to 3 atoms): 5 to 7 s each on 4 vCPUs (AMD EPYC).", "def2-TZVPD single points in PySCF, in four functionals in SMD water, and in ωB97M-V also in C-PCM and a vacuum, 8 runs (2 to 24 atoms): 5 to 1,483 s each on 4 vCPUs (AMD EPYC, Intel Xeon).", "vibrations by B3LYP-D4 in C-PCM water, in PySCF, 2 runs (24 atoms): 764 to 818 s each on 16 vCPUs (Intel Xeon).", "a search of outer waters by a learned potential (OrbMol-v2, with a cheap continuum), 2 runs (60 atoms): 1,545 to 1,574 s each on 32 vCPUs (AMD EPYC).", "relaxation with outer waters by B3LYP-D4 in C-PCM water, in PySCF (60 atoms): 2,071 s on 32 vCPUs (AMD EPYC).", "vibrations with outer waters by B3LYP-D4 in C-PCM water, in PySCF, 7 runs (60 atoms): 1,945 to 3,251 s each on 32 vCPUs (AMD EPYC, Intel Xeon).", "def2-TZVPD single points in PySCF, in three functionals in SMD water, 2 runs (60 atoms): 1,018 to 2,011 s each on 32 vCPUs (AMD EPYC).", "relaxation of the likeliest forms by B3LYP-D4 in C-PCM water, in PySCF, 2 runs (24 atoms): 440 to 1,299 s each on 8 vCPUs (AMD EPYC).", "relaxation with outer waters by B3LYP-D4 in C-PCM water, in PySCF (60 atoms): 1,271 s on 16 vCPUs (AMD EPYC).", "relaxation by B3LYP-D4 in C-PCM water, in PySCF (2 atoms): 17 s on 4 vCPUs (AMD EPYC)."]}